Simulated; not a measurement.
{"formula": "SrWO4", "space_group": "I4_1/a", "property": "orbital make-up of the electronic states", "method": {"name": "r²SCAN, with Löwdin's projections of the states", "program": "our DFT code", "known_error": "In our tests on 61 crystals, our DFT code and VASP agreed within 0.05 eV on a centre and 1 point on a share nine times in ten, but another choice of orbitals often changes a share by 10 to 60% of itself, and typically moves a centre by 0.1 eV, or by 0.3 for an early metal's d and 0.7 for a metal's p."}, "notes": ["Our DFT code projects the states on free atoms' orbitals, made orthogonal by Löwdin's method, and our own script averages over energy, so counts and shares are approximate.", "A shell's centre is the mean energy of the middle 80% of its filled states, over all its element's atoms, and its marks are the means around their 10% and 90% points. Its count includes its share of the bonds, so a formally empty shell has one too.", "What a shell has below the lowest energy that is counted, as in the 2s bands of N, O and F, is left out, so its count can be short.", "Energies are from the valence-band top, and states are counted down to −12 eV. A shell may have gaps between its marks, so its centre is a mean and needn't be a level. Weight in a distant band can pull a mark far out, and the centre too.", "The shares of the highest filled and the lowest empty state are means over any states that are degenerate with them. Those within 0.3 eV can differ, since a flatter band nearby can outweigh that state.", "The rest of the states lies in shells that aren't named, such as most elements' outer s, or in no orbital, as between the atoms. Most metals' empty p shells aren't projected on, so their neighbours' counts and shares take in part of that weight.", "The empty d shell of Sr is projected on for the shares, and not for the counts.", "The d shell of Sr is wide enough to take in part of the neighbours' states, so its weight in the filled states can be too high.", "These states are calculated without spin–orbit coupling, which would split W 5d.", "The remaining notes are on the crystal's structure and ground state.", "In a wide-gap oxide of Ti, V, Nb, Ta, Mo or W, the gap in r²SCAN is typically 0 to 15% below the measured edge of absorption, by our tests."], "structure": {"origin_choice": 2, "cell": {"a": 5.431, "c": 11.936}, "sites": [["Sr", "4a", 0, 0.25, 0.125], ["W", "4b", 0, 0.25, 0.625], ["O", "16f", 0.1411, 0.015, 0.7076]], "relaxed_in": "r²SCAN", "starting_structure": "a calculated one from the Materials Project"}, "values": {"filled_shells": {"W 5d": {"electrons_per_atom": 3.1, "centre_eV": -3.47, "lower_mark_eV": -4.1, "upper_mark_eV": -2.7}, "O 2p": {"electrons_per_atom": 4.9, "centre_eV": -1.87, "lower_mark_eV": -3.8, "upper_mark_eV": -0.3}}, "shares_within_0.3_eV_of_the_valence_band_top_percent": {"O 2p": 97, "Sr 4d": 1, "the rest": 2}, "shares_within_0.3_eV_of_the_conduction_band_bottom_percent": {"W 5d": 60, "O 2p": 28, "Sr 4d": 7, "the rest": 5}, "shares_of_the_highest_filled_state_percent": {"O 2p": 98, "the rest": 1}, "shares_of_the_lowest_empty_state_percent": {"W 5d": 62, "O 2p": 22, "Sr 4d": 8, "the rest": 8}}, "ground_state": {"method": "r²SCAN", "program": "our DFT code", "energy_above_hull_meV_per_atom": 0, "magnetic_order": "none"}, "run_times": {"this_property": ["Our DFT code, r²SCAN single point with density of states, 2 runs (12 atoms, 5×5×5 k-mesh, 11×11×11 k-mesh for the density of states): 12 to 32 s each on 16 vCPUs.", "Of these, the runs added for the analysis of the shells used 3.2 vCPU-minutes.", "Of these, the runs added for the analysis of the band edges used 8.5 vCPU-minutes."]}}